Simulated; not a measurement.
{"formula": "LuRh2", "space_group": "Fd-3m", "property": "relaxed structure and ground state", "method": {"name": "LDA", "program": "dft", "in_general": "The crystal is relaxed with density functional theory in a plane-wave PAW code, using LDA, the local density approximation, with spin. DFT starts from a learned potential's guess (PET-MAD or PET-OMat) where that lies near the starting structure, and from the starting structure too where the guess goes far. A few collinear magnetic orders are tried wherever a moment survives, and the relaxation keeps the starting symmetry unless such an order lowers it. All this is at 0 K, for perfectly ordered crystals, without zero-point energy, spin–orbit coupling, a Hubbard U or long-range dispersion forces.", "caveats": ["Its PAW files were made for PBE, and in tests two programs' LDA formation energies typically differed by 0.01 eV per atom, and by 0.02 in oxides."]}, "structure": {"origin_choice": 2, "cell": {"a": 7.304}, "sites": [["Lu", "8a", 0.125, 0.125, 0.125], ["Rh", "16d", 0.5, 0.5, 0.5]], "relaxed_in": "LDA", "starting_structure": "a measured one from the Crystallography Open Database", "before_relaxation": {"space_group": "Fd-3m", "origin_choice": 2, "cell": {"a": 7.416}, "sites": [["Lu", "8a", 0.125, 0.125, 0.125], ["Rh", "16d", 0.5, 0.5, 0.5]]}}, "values": {"volume_Å3_per_atom": 16.23, "density_g_per_cm3": 12.98, "formation_energy_eV_per_atom": -0.746, "band_gap_eV": 0.0, "magnetic_order": "none"}, "measured": ["Measured at an unlisted temperature: a = 7.416 Å (Transactions of the Metallurgical Society of AIME 236, 1509, 1966; COD 1537888). The relaxed volume is 4.5% smaller."], "notes_on_the_results": {"notes": ["Relaxed LuRh₂: space group Fd-3m, 6 atoms in the primitive cell, 16.23 Å³ per atom, 12.98 g/cm³", "Neighbours: Lu has 12 Rh at 3.03 Å and 4 Lu at 3.16 Å. Rh has 6 Rh at 2.58 Å and 6 Lu at 3.03 Å [icosahedron].", "Formation energy: −0.746 eV per atom, from hcp Lu (space group P6_3/mmc) and fcc Rh (space group Fm-3m).", "Magnetism: no moments. No lower state came from starting with parallel spins.", "Band gap (LDA): none, so it is a metal. The density of states at the Fermi level, averaged over about 0.1 eV, is 0.52 per eV per atom."]}, "run_times": {"this_calculation": ["LDA single point, 5 runs (6 atoms): from 3 s to 8 s (both of those: 7×7×7 k-mesh, spin-polarised, light settings) on 4 vCPUs, summing to 21 s.", "LDA relaxation (6 atoms, 7×7×7 k-mesh, 5 steps): 5 s on 4 vCPUs (AMD EPYC).", "LDA single point with band energies (6 atoms, 8×8×8 k-mesh, bands at 96 k-points): 11 s on 4 vCPUs (Intel Xeon).", "Together these used 2.5 vCPU-minutes."]}}